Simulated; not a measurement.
{"formula": "Ca3CoN3", "space_group": "P6_3/m", "property": "effective masses", "method": {"name": "r²SCAN without spin–orbit coupling or phonons, as the bare bands' conductivity masses, averaged over each edge's carriers at 300 K", "program": "The DFT code and BoltzTraP2 26.3.1"}, "notes": ["A carrier's mass is the harmonic mean over directions.", "The distance to the next band is the least at one k-point, among the states within 0.1 eV of the edge.", "The masses are averaged over magnetic domains.", "The moments are held in their order, which a real crystal may have lost at 300 K. Another order, even of nearly the same energy, can halve or double a heavy mass.", "The remaining notes are on the crystal's structure and ground state.", "r²SCAN can choose the wrong magnetic order, or give one to a crystal that really has none."], "caution": "Some of these results are doubtful; see the notes after them.", "structure": {"cell": {"a": 7.178, "c": 4.942}, "sites": [["Ca", "6h", 0.3609, 0.0762, 0.25], ["Co", "2c", "1/3", "2/3", 0.25], ["N", "6h", 0.097, 0.6971, 0.25]], "relaxed_in": "r²SCAN", "starting_structure": "a calculated one from the Materials Project"}, "values": {"electron_mass_mₑ": 9.8, "electron_masses_by_direction_mₑ": {"in the ab plane": 8.2, "along c": 16}, "electron_density_of_states_mass_mₑ": 13, "effective_density_of_conduction_states_at_300_K_per_cm3": 1.1e+21, "distance_to_the_next_conduction_band_of_its_spin_eV": 0.0, "hole_mass_mₑ": 11, "hole_masses_by_direction_mₑ": {"in the ab plane": 8.9, "along c": 26}, "hole_density_of_states_mass_mₑ": 12, "effective_density_of_valence_states_at_300_K_per_cm3": 1e+21, "distance_to_the_next_valence_band_of_its_spin_eV": 0.0}, "ground_state": {"method": "r²SCAN", "program": "dft", "energy_above_hull_meV_per_atom": 0, "magnetic_order": "antiferromagnetic", "kind_of_order_is_decided_in_this_method": false}, "notes_on_the_results": {"notes": ["HSE06 puts a band edge in another valley, so the masses may differ from these.", "The gap of these bands, 0.90 eV, is well under HSE06's, 2.05, but HSE06 can overstate the gaps of such compounds, so either may be the nearer.", "The magnetic cell is twice as large as the crystal's primitive cell. That folds the bands, so the next band can be the same one, brought from another wavevector.", "The remaining notes are on the crystal's structure and ground state.", "Learned potentials relaxed some other structures of this formula and put them higher, and DFT didn't calculate them, so one may still be lower.", "The magnetic order is undecided, since the states that were compared may fill their orbitals differently.", "Without a U, the gap in r²SCAN of a compound with moments on an open d shell can be several times too narrow."], "on_the_method": {"known_error": "We have no test on magnets or on bands as narrow as its electrons' and holes', whose masses depend strongly on the functional, and whose real carriers often hop as small polarons."}}, "run_times": {"this_property": ["r²SCAN single point with band energies, 6 runs (28 atoms, 100 k-points, spin-polarised): from 35 s (bands at 2 k-points) to 2.3 min (bands at 320 k-points) on 16 vCPUs (AMD EPYC), summing to 8.2 min.", "BoltzTraP2, band interpolation and Boltzmann transport (28 atoms, 20 bands, 589 irreducible k-points): 11 s on 4 vCPUs (AMD EPYC).", "Together these used 2.2 vCPU-hours."]}}